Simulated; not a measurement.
{"formula": "InSiO3", "space_group": "P-31m", "property": "Bader charges", "method": {"name": "r²SCAN, with Bader's analysis of the density", "program": "our DFT code", "known_error": "In our tests on over 100 crystals, our DFT code's and VASP's mean charges of an element differed by 0.01 e in the median, and by about 0.3 e at most, in perchlorates, where our DFT code's match a calculation with all the electrons."}, "notes": ["A Bader charge is not an oxidation state: in a salt it's usually smaller, and in an alloy it also counts how the atoms share the space.", "Our own script averages the atoms' charges, and gives any maximum of the density on a bond between two like atoms of a non-metal or metalloid to those atoms.", "The remaining notes are on the crystal's structure and ground state.", "The gap in r²SCAN is typically 20 to 30% too narrow, by our tests."], "structure": {"cell": {"a": 4.75, "c": 6.827}, "sites": [["In", "2e", 0, 0, 0.3007], ["Si", "2c", "1/3", "2/3", 0], ["O", "6k", 0.379, 0, 0.1437]], "relaxed_in": "r²SCAN", "starting_structure": "a calculated one from the Alexandria database"}, "values": {"mean_charges_e": {"In": 1.37, "Si": 3.33, "O": -1.57}, "mean_basin_volumes_Å3": {"In": 22.6, "Si": 2.5, "O": 13.3}}, "ground_state": {"method": "r²SCAN", "program": "our DFT code", "energy_above_hull_meV_per_atom": 74, "magnetic_order": "none"}, "notes_on_the_results": {"notes": ["The basins leave out 2% of the cell, where the density is under 0.001 electrons per bohr³.", "The remaining notes are on the crystal's structure and ground state.", "The crystal's relaxation began in space group P-1 with 10 atoms in the primitive cell, and ended within 0.03 Å of the higher symmetry of space group P-31m."]}, "run_times": {"this_property": ["Our DFT code, r²SCAN single point with Bader charges (10 atoms, 288 k-points): 26 s on 4 vCPUs (AMD EPYC)."]}}